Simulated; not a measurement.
{"material": "amorphous As₄₅S₃₄Se₂₁", "family": "selector and phase-change alloys", "design": {"base": "As", "second": "Se", "second_percent": 21, "third": "S", "third_percent": 34, "fourth": null, "fourth_percent": 0}, "nominal_atomic_percent": {"As": 45.0, "S": 34.0, "Se": 21.0}, "method": "One cell of this glass, which learned potentials quenched from the melt and DFT then relaxed. One cell's values scatter about the glass's. The melts were cooled under a load, which was chosen to bring six trial glasses near their measured densities. So fast a quench leaves more disorder than a real glass has, and the composition may really crystallise or unmix. VASP then calculated the cells in r²SCAN+rVV10 at one k-point, without spin. A learned potential proposes how the ions follow a strain or a field, and directions in which it slides are pinned. That can leave one cell's modulus a fifth too high. The moduli are Voigt's averages, an upper bound. Neighbours are counted within 0.4 Å of the sum of their covalent radii but not across four-membered rings, and their means are over the atoms. The mean bond length averages each kind of bond's median. The formation energy is from the elements' crystals and molecules, with no correction. The electrons' responses are plain r²SCAN's. The spectrum is of independent electrons on a finer mesh, with the empty bands raised by HSE06's shift. Tauc's line is fitted where α is 100,000 to 400,000 per cm. The index is at 1550 nm, from that spectrum alone. The index leaves out the defects' absorption, below the Tauc gap or under 0.25 eV in r²SCAN. A nearly gapless cell's index can be a fifth from the others'.", "check_against_measurements": {"summary": "Against measurements on chalcogenide films and glasses, this method's mean error, and its root-mean-square error in a change, were: density 3% low and 4% (32 cases, and 1 with no value); Young's modulus 14% low and 20% (32 cases); index 7% high and 11% (18 cases); dielectric constant κ 4% high and 24% (8 cases, and 2 with no value); Tauc gap 22% low and 29% (27 cases). Over amorphous materials of all sorts, they were 1% high and 2% for 50 bond lengths, and 1% high and 13% for 53 coordination numbers. Between like materials the Tauc gap did no better than predicting no change. There were too few cases to judge dielectric constant κ. No formation energy or thermal conductivity was compared.", "properties": {"density": {"bar": "met", "least_change_taken_as_resolved": "10%"}, "Young's modulus": {"bar": "missed, with an error in a change of 20%, against a bar of 13% and 44% for predicting no change", "least_change_taken_as_resolved": "22%"}, "refractive index": {"bar": "missed, with an error in a change of 11%, against a bar of 3.5% and 22% for predicting no change", "least_change_taken_as_resolved": "13%"}, "mean bond length": {"bar": "missed, with an error in a change of 2.7% among films, against a bar of 2% and 22% for predicting no change", "least_change_taken_as_resolved": "4%"}, "mean coordination number": {"bar": "missed, with an error in a change of 13% (15% among films), against a bar of 10% and 69% for predicting no change", "least_change_taken_as_resolved": "17%"}}, "failed": {"Tauc gap, between like materials": "an error in a change of 29%, against a bar of 9% and 24% for predicting no change"}}, "atoms_in_the_cell": {"As": 46, "S": 35, "Se": 21}, "density_g_per_cm3": 3.644, "youngs_modulus_gpa": 16.396, "mean_coordination": 2.451, "mean_bond_length_angstrom": 2.354, "formation_energy_ev_per_atom": -0.05, "static_dielectric_constant": 11.5, "refractive_index": 2.662, "tauc_gap_ev": 1.752, "bulk_modulus_gpa": 13.808, "shear_modulus_gpa": 6.296, "electronic_dielectric_constant": 6.876, "hse06_gap_between_levels_at_gamma_ev": 1.345, "failures": [], "structure_from_the_learned_potential": {"cubic_cell_side_angstrom": 14.206, "positions_angstrom": {"As": [[5.159, 12.592, 9.786], [7.573, 5.985, 2.025], [12.173, 9.087, 6.168], [5.507, 3.365, 7.599], [5.025, 9.616, 8.299], [2.97, 1.143, 1.273], [3.34, 5.51, 9.849], [0.652, 12.759, 1.131], [14.054, 6.017, 6.55], [1.802, 2.673, 5.065], [0.953, 13.145, 12.019], [4.153, 3.377, 13.278], [8.068, 0.801, 13.597], [3.546, 10.167, 1.813], [0.787, 12.919, 8.419], [1.365, 2.387, 8.587], [11.33, 3.759, 12.735], [7.578, 7.986, 13.489], [5.718, 10.999, 12.993], [1.763, 8.149, 12.208], [8.835, 2.831, 6.476], [8.268, 7.466, 7.351], [7.772, 4.925, 5.229], [4.818, 6.413, 0.545], [13.405, 1.882, 7.367], [2.587, 0.342, 7.898], [1.285, 8.071, 3.726], [4.799, 11.191, 4.977], [2.083, 6.381, 5.381], [13.865, 11.008, 12.339], [3.877, 7.74, 10.841], [10.785, 13.353, 10.516], [13.121, 7.2, 9.981], [10.247, 5.14, 9.021], [13.565, 3.074, 0.43], [8.603, 10.47, 5.475], [7.975, 3.236, 11.583], [6.49, 1.421, 2.483], [8.745, 4.068, 3.113], [7.105, 13.385, 4.619], [11.167, 8.133, 13.137], [9.734, 10.277, 10.932], [4.972, 5.809, 7.972], [8.792, 12.87, 7.773], [1.462, 9.844, 5.542], [11.057, 5.516, 1.199]], "S": [[6.354, 0.031, 0.65], [3.135, 8.523, 8.864], [13.429, 3.132, 12.324], [5.19, 0.188, 3.884], [9.304, 7.009, 12.389], [7.671, 3.291, 8.331], [5.655, 4.748, 1.808], [7.978, 3.085, 13.857], [4.117, 11.348, 11.421], [0.23, 7.599, 8.109], [4.464, 9.397, 14.014], [10.388, 10.248, 13.132], [4.071, 11.687, 8.034], [12.44, 5.066, 9.652], [10.235, 0.203, 8.542], [10.248, 7.347, 8.438], [2.572, 11.483, 4.434], [3.072, 5.293, 13.854], [2.287, 3.796, 7.126], [0.893, 9.749, 10.886], [13.3, 5.298, 1.067], [11.474, 11.308, 9.808], [2.831, 13.153, 0.628], [6.221, 6.279, 12.907], [12.848, 7.27, 5.035], [6.918, 9.465, 11.798], [13.761, 2.801, 5.364], [10.698, 5.132, 3.418], [13.822, 13.931, 13.666], [2.341, 2.052, 13.391], [9.89, 12.316, 5.839], [0.666, 10.645, 0.133], [11.329, 2.498, 0.444], [8.388, 0.702, 3.503], [3.396, 8.142, 2.849]], "Se": [[13.506, 10.791, 5.0], [3.787, 0.355, 9.977], [1.072, 1.274, 2.612], [8.607, 12.384, 11.181], [10.226, 2.381, 11.096], [10.816, 4.102, 6.93], [13.867, 14.109, 10.21], [1.887, 4.662, 3.718], [10.23, 8.918, 4.714], [5.74, 3.676, 5.182], [6.834, 6.739, 9.203], [4.544, 3.705, 10.9], [8.277, 9.857, 7.809], [7.053, 7.198, 3.943], [0.392, 6.252, 11.6], [13.719, 13.794, 6.623], [11.017, 7.953, 1.318], [7.006, 0.062, 6.868], [5.688, 10.663, 2.797], [4.826, 8.972, 5.959], [6.895, 1.081, 11.478]]}}, "structure_relaxed_by_dft": {"cubic_cell_side_angstrom": 14.157, "positions_angstrom": {"As": [[5.227, 12.697, 9.822], [7.55, 5.929, 1.897], [12.217, 9.072, 5.997], [5.136, 3.537, 7.526], [4.987, 9.705, 8.372], [2.906, 1.315, 1.319], [3.127, 5.611, 9.802], [0.842, 12.644, 1.144], [14.066, 5.995, 6.276], [1.773, 2.632, 4.919], [0.854, 12.909, 11.975], [4.027, 3.469, 13.228], [8.012, 0.882, 13.694], [3.738, 10.182, 1.824], [0.898, 12.925, 8.458], [1.449, 2.486, 8.549], [11.144, 3.595, 12.695], [7.552, 7.991, 13.325], [5.779, 11.05, 12.897], [1.413, 8.006, 12.096], [8.154, 2.519, 6.476], [7.969, 7.36, 7.332], [7.599, 5.228, 5.164], [4.785, 6.477, 0.437], [13.449, 1.839, 7.344], [2.653, 0.423, 7.846], [1.394, 8.108, 3.554], [4.862, 11.245, 5.003], [2.162, 6.36, 5.174], [13.656, 10.876, 12.441], [3.643, 7.806, 10.869], [10.995, 13.341, 10.737], [12.881, 6.919, 9.592], [10.167, 4.705, 8.676], [13.511, 2.95, 0.29], [8.672, 10.379, 5.61], [7.762, 3.275, 11.666], [6.619, 1.486, 2.747], [8.626, 4.074, 3.163], [7.192, 13.351, 4.855], [11.09, 8.114, 13.135], [9.684, 10.322, 11.058], [4.851, 5.984, 8.051], [9.115, 12.701, 7.993], [1.556, 9.794, 5.462], [10.982, 5.365, 1.212]], "S": [[6.396, 0.115, 0.938], [3.026, 8.73, 8.897], [13.225, 2.986, 12.129], [5.308, 0.25, 4.175], [9.28, 6.993, 12.237], [7.337, 3.432, 8.308], [5.582, 4.828, 1.793], [7.975, 3.186, 13.937], [4.136, 11.406, 11.371], [0.232, 7.502, 7.922], [4.687, 9.404, 13.987], [10.181, 10.178, 13.29], [4.207, 11.825, 8.008], [12.438, 4.754, 9.015], [10.569, 0.08, 8.659], [10.131, 6.646, 7.52], [2.65, 11.49, 4.402], [2.971, 5.406, 13.79], [2.255, 3.89, 7.003], [0.559, 9.644, 10.827], [13.207, 5.183, 0.981], [11.626, 11.265, 10.099], [2.997, 13.274, 0.726], [6.19, 6.246, 12.774], [12.9, 7.319, 4.766], [6.925, 9.484, 11.647], [13.674, 2.782, 5.342], [10.62, 5.083, 3.464], [13.889, 13.852, 13.711], [2.253, 2.097, 13.344], [10.021, 12.194, 5.978], [1.077, 10.645, 14.142], [11.3, 2.337, 0.459], [8.529, 0.638, 3.736], [3.584, 8.159, 2.847]], "Se": [[13.571, 10.806, 4.928], [3.895, 0.553, 9.9], [0.927, 1.355, 2.581], [8.674, 12.489, 11.243], [9.951, 2.255, 11.097], [10.429, 3.073, 6.828], [13.855, 14.138, 10.222], [1.843, 4.599, 3.536], [10.295, 9.049, 4.517], [5.477, 4.033, 5.137], [6.833, 6.631, 9.33], [4.411, 3.836, 10.845], [8.577, 9.644, 7.952], [7.161, 7.224, 3.909], [0.15, 6.073, 11.348], [13.818, 13.72, 6.591], [10.894, 7.794, 1.346], [7.314, 0.128, 7.202], [5.861, 10.697, 2.858], [4.87, 9.053, 6.011], [6.593, 1.157, 11.717]]}}, "run_times": ["melt and quench on a learned NEP in LAMMPS, and an anneal on PET-MAD-S 1.6, 6 runs (98 to 102 atoms): 1,159 to 1,273 s each on 4 vCPUs (AMD EPYC).", "r²SCAN+rVV10 relaxation in VASP, 6 runs (98 to 102 atoms): 500 to 2,046 s each on 16 vCPUs (AMD EPYC).", "r²SCAN response to a field in VASP, 4 runs (98 to 102 atoms): 1,562 to 3,078 s each on 16 vCPUs (AMD EPYC).", "r²SCAN+rVV10 force constants in VASP, 4 runs (98 to 102 atoms): 478 to 839 s each on 16 vCPUs (AMD EPYC, Intel Xeon).", "r²SCAN+rVV10 elastic constants in VASP, 6 runs (98 to 102 atoms): 805 to 995 s each on 16 vCPUs (AMD EPYC).", "HSE06 levels in VASP, 4 runs (98 to 102 atoms): 187 to 230 s each on 16 vCPUs (AMD EPYC).", "r²SCAN optical spectrum in VASP, 4 runs (98 to 102 atoms): 520 to 703 s each on 16 vCPUs (AMD EPYC)."]}